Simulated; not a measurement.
{"formula": "CsInHfF6", "space_group": "P312", "property": "spin–orbit splittings at the band edges", "method": {"name": "r²SCAN with spin–orbit coupling", "program": "dft", "known_error": "In our tests on 11 semiconductors with no atom heavier than tellurium, r²SCAN's split-off energies were typically 5% under the measured ones (in Carrier and Wei, arXiv:cond-mat/0403409), while its gaps are usually too narrow, and its spin splittings have had only one test against measurement (Sakano et al., arXiv:1205.3005)."}, "notes": ["The bands, and so the gap, were made self-consistent with spin–orbit coupling, with no atom moved.", "The remaining notes are on the crystal's structure and ground state.", "The gap of a halide in r²SCAN is typically 25 to 35% too narrow, by our tests."], "structure": {"cell": {"a": 6.578, "c": 5.638}, "sites": [["Cs", "1a", 0, 0, 0], ["In", "1d", "1/3", "2/3", 0.5], ["Hf", "1f", "2/3", "1/3", 0.5], ["F", "6l", 0.4164, 0.0775, 0.6992]], "relaxed_in": "r²SCAN", "starting_structure": "a calculated one from the Alexandria database"}, "values": {"r²SCAN_gap_without_the_coupling_eV": 4.17, "r²SCAN_gap_with_the_coupling_eV": 4.14, "valence_top_at": "H", "conduction_bottom_at": "A", "valence_spin_splitting_meV": 6, "conduction_spin_splitting_meV": 0, "conduction_spin_splitting_coefficient_α_eV_Å": "under 0.05"}, "ground_state": {"method": "r²SCAN", "program": "dft", "energy_above_hull_meV_per_atom": 82, "magnetic_order": "none"}, "notes_on_the_results": {"notes": ["Without the coupling, neither edge is a threefold level that lies clear of the other bands, so no split-off energy is given.", "Spins at the valence edge: the band's two branches lie 5.9 meV apart. The edge is a valley away from the k-points at which time reversal makes them meet, so it has no linear coefficient.", "Spins at the conduction edge: the band's two branches lie within 1 meV of each other. Near A they have no splitting that is linear in k, or one with a coefficient under 0.05 eV Å. The fit gives about 0.045, which is too small to be resolved here."]}, "run_times": {"this_property": ["r²SCAN+SOC single point with band energies (9 atoms, 4×4×4 k-mesh, with a search for the band edges over many further k-points): 24 s on 16 vCPUs (Intel Xeon)."]}}